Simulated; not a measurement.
{"formula": "Ca2ScSbO6", "space_group": "C2/m", "property": "band gap", "method": {"name": "HSE06, without phonons or spin–orbit coupling, but for the values that name the coupling", "program": "dft", "known_error": "In our tests on crystals other than halides to which it gave 4 to 6 eV, HSE06 missed 14 measured band gaps by 0.4 eV on average, nearly always too narrow, and 28 edges of absorption by as much, either way."}, "notes": ["The change that spin–orbit coupling makes to the gap is from HSE06 made self-consistent with it.", "Coordinates of k are in the reciprocal axes of the conventional cell."], "caution": "The crystal's structure or ground state is in some doubt; see the notes after the results.", "values": {"band_gap_eV": 5.53, "gap_type": "direct", "valence_top_at": "zone-boundary point k = (1, 0, 0)", "conduction_bottom_at": "zone-boundary point k = (1, 0, 0)", "least_direct_gap_eV": 5.53, "band_gap_with_spin_orbit_eV": 5.53, "least_direct_gap_with_spin_orbit_eV": 5.53}, "structure": {"cell": {"a": 9.606, "b": 5.604, "c": 5.577, "beta": 125.1}, "sites": [["Ca", "4i", 0.2486, 0, 0.7295], ["Sc", "2a", 0, 0, 0], ["Sb", "2d", 0, 0.5, 0.5], ["O", "4i", 0.2584, 0, 0.1559], ["O", "8j", 0.0569, 0.2547, 0.315]], "relaxed_in": "r²SCAN", "starting_structure": "a calculated one from the Alexandria database"}, "ground_state": {"method": "r²SCAN", "program": "dft", "energy_above_hull_meV_per_atom": 23, "band_gap_eV": 4.36, "band_gap_with_spin_orbit_eV": 4.37, "magnetic_order": "none"}, "notes_on_the_results": {"notes": ["The remaining notes are on the crystal's structure and ground state.", "The crystal lies 23 meV per atom above another structure of this formula, one from the Materials Project in space group P2_1/c."]}, "run_times": {"this_property": ["HSE06 single point with band energies, 2 runs (10 atoms): 6 s (3×3×3 k-mesh, bands at 1 k-point) and 14 s (48 k-points, bands at 5 k-points) on 16 vCPUs (AMD EPYC).", "HSE06+SOC single point with band energies (10 atoms, 3×3×3 k-mesh, bands at 1 k-point): 29 s on 16 vCPUs (AMD EPYC).", "Together these used 13 vCPU-minutes."]}}